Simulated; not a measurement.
{"formula": "C12H2F8N2", "space_group": "P2_1/c", "property": "spin–orbit splittings at the band edges", "method": {"name": "r²SCAN with spin–orbit coupling", "program": "dft", "known_error": "In our tests on 11 semiconductors with no atom heavier than tellurium, r²SCAN's split-off energies were typically 5% under the measured ones (in Carrier and Wei, arXiv:cond-mat/0403409), while its gaps are usually too narrow, and its spin splittings have had only one test against measurement (Sakano et al., arXiv:1205.3005)."}, "notes": ["The bands, and so the gap, were made self-consistent with spin–orbit coupling, with no atom moved.", "The crystal has an inversion, which with time reversal keeps every level twofold, so no band's spins are split.", "Coordinates of k are in the reciprocal axes of the conventional cell."], "caution": "The crystal's structure or ground state is in some doubt; see the notes after the results.", "values": {"r²SCAN_gap_without_the_coupling_eV": 1.77, "r²SCAN_gap_with_the_coupling_eV": 1.77, "valence_top_at": "near k = (0.5, 0, −0.42)", "conduction_bottom_at": "zone-boundary point k = (0.5, 0, 0)", "valence_spin_splitting_meV": 0, "valence_spin_splitting_coefficient_α_eV_Å": 0, "conduction_spin_splitting_meV": 0, "conduction_spin_splitting_coefficient_α_eV_Å": 0}, "structure": {"cell": {"a": 6.059, "b": 9.566, "c": 10.425, "beta": 120.29}, "sites": [["C", "4e", 0.1001, 0.1656, 0.1892], ["C", "4e", 0.1148, 0.1947, 0.6612], ["C", "4e", 0.2215, 0.0645, 0.1526], ["C", "4e", 0.2576, 0.1586, 0.5967], ["C", "4e", 0.3589, 0.0991, 0.0813], ["C", "4e", 0.3789, 0.2422, 0.0573], ["H", "4e", 0.0199, 0.1158, 0.6901], ["N", "4e", 0.4591, 0.5141, 0.5436], ["F", "4e", 0.0304, 0.6264, 0.2443], ["F", "4e", 0.2015, 0.569, 0.6825], ["F", "4e", 0.2827, 0.024, 0.5719], ["F", "4e", 0.4815, 0.7128, 1]], "relaxed_in": "r²SCAN+rVV10", "starting_structure": "a measured one from the Crystallography Open Database"}, "ground_state": {"method": "r²SCAN+rVV10", "program": "dft", "energy_above_hull_meV_per_atom": 382, "magnetic_order": "none"}, "notes_on_the_results": {"notes": ["Without the coupling, neither edge is a threefold level that lies clear of the other bands, so no split-off energy is given.", "The remaining notes are on the crystal's structure and ground state.", "Its volume ends 5% smaller than in the measured structure from which it began. The calculation leaves out thermal and zero-point expansion.", "In our tests on crystals of molecules, so narrow a gap in r²SCAN+rVV10 was typically 25 to 40% narrower than HSE06's, which may itself be too narrow."]}, "run_times": {"this_property": ["r²SCAN single point, 2 runs (48 atoms): 9 s (72 k-points) and 16 s (20 k-points) on 16 vCPUs.", "r²SCAN single point with band energies, 3 runs (48 atoms, 20 k-points): from 27 s (bands at 58 k-points) to 44 s (bands at 54 k-points) on 16 vCPUs (Intel Xeon), summing to 99 s.", "r²SCAN+SOC single point with band energies (48 atoms, 20 k-points, with a search for the band edges over many further k-points): 41 s on 16 vCPUs (Intel Xeon).", "Together these used 44 vCPU-minutes."]}}